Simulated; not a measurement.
{"formula": "Cu2CrS4", "space_group": "P-42m", "property": "piezoelectric response", "method": {"name": "r²SCAN+rVV10, from the Berry phases and stresses of strained cells, the Born charges and the vibrations at Γ, at 0 K, with the response to a field in r²SCAN", "program": "dft", "known_error": "In our tests of r²SCAN on three crystals like wurtzite, d₃₃ was 2 to 20% from the measured one, and a soft crystal's coefficients, or those whose electrons' and atoms' parts largely cancel, can be much further off."}, "notes": ["The coefficients are the independent ones of one domain, in Voigt's notation, with x along a and y in the plane of a and b. e is for a held strain, and d for a free crystal. Both change sign in the inverted crystal.", "The remaining notes are on the crystal's structure and ground state.", "r²SCAN+rVV10 puts Cu's and Ag's filled d levels too high, so such a compound's gap is typically 0.6 to 1.1 eV too narrow, and can close."], "caution": "Some of these results are doubtful; see the notes after them.", "values": {"largest_longitudinal_e_C_per_m2": 0.11, "largest_longitudinal_d_pC_per_N": 4.7, "largest_shear_d_pC_per_N": 8.7, "size_of_hydrostatic_d_pC_per_N": 0.0, "largest_longitudinal_g_mV_m_per_N": 62.6, "largest_thickness_coupling_k2_percent": 0.4, "largest_shear_thickness_coupling_k2_percent": 1.2, "largest_clamped_film_e31f_C_per_m2": 0.2, "largest_harvesting_figure_GPa": 0.65, "e_C_per_m2": {"e14": 0.07, "e36": 0.14}, "d_pC_per_N": {"d14": 8.7, "d36": 7.2}, "elastic_constants_GPa": {"C11": 119, "C12": 18.2, "C13": 9.3, "C33": 34.2, "C44": 8.3, "C66": 19.9}}, "structure": {"cell": {"a": 5.207, "c": 5.124}, "sites": [["Cu", "2e", 0.5, 0, 0], ["Cr", "1a", 0, 0, 0], ["S", "4n", 0.2301, 0.2301, 0.2503]], "relaxed_in": "r²SCAN+rVV10", "starting_structure": "a calculated one, made by putting other elements into a structure from the Materials Project or the Crystallography Open Database and relaxing it with the learned potential PET-OMat"}, "ground_state": {"method": "r²SCAN+rVV10", "program": "dft", "energy_above_hull_meV_per_atom": 153, "magnetic_order": "none"}, "notes_on_the_results": {"notes": ["The longitudinal e is largest in size along (x, y, z) = (0.58, 0.58, 0.58), at +0.11 C/m². Of that, −0.37 comes from the electrons with the atoms held, and +0.48 from the atoms' shifts.", "A plate's most nearly longitudinal thickness vibration has a coupling k² of up to 0.4%, with the plate's normal along (x, y, z) = (0.44, 0.44, 0.78). Along it, the static permittivity with the cell held is 7.7, and the stiffness against stretching is 38 GPa. A shear thickness vibration's k² is up to 1.2%, with the normal along (x, y, z) = (0.59, 0.00, 0.81). Its motion is along (x, y, z) = (0.00, 1.00, 0.00), with an e of 0.10 C/m² in size and a stiffness at zero field of 12.4 GPa. The static permittivity along that normal is 7.6.", "In a film that its substrate holds in the plane, the transverse coefficient e₃₁,f, which is the charge on its faces for a stretch in the plane, is up to 0.20 C/m² in size, with the film's normal along (x, y, z) = (0.32, 0.32, 0.89). With that normal, e₃₁,f is −0.20 C/m² for a stretch along (x, y, z) = (0.71, −0.71, 0.00), against −0.02 for one across that. Of the −0.20, +0.38 comes from the electrons with the atoms held, and −0.58 from the atoms' shifts. The harvesting figure e₃₁,f²/ε is up to 0.65 GPa, with the normal along (x, y, z) = (0.30, 0.30, 0.91), where the film's relative permittivity is 7.1.", "In size, the largest longitudinal d is 4.7 pC/N, along (x, y, z) = (0.58, 0.58, 0.58). The largest voltage coefficient g of a plate with electrodes on its faces, which is d over the free crystal's permittivity, both along its normal, is 62.6 mV m/N, along (x, y, z) = (0.55, 0.55, 0.62). The largest shear coefficient of any cut is 8.7 pC/N in size, with the field along a, and the shear in the plane normal to the field. The crystal isn't polar, so an equal pressure on all sides gives no polarisation.", "The electrons' and the atoms' parts largely cancel, so e and the figures that follow from it are rough.", "The remaining notes are on the crystal's structure and ground state.", "Another structure of this formula, one built by analogy with a form of Cu₂WS₄, in space group I-42m, lies 7 meV per atom below the crystal."]}, "run_times": {"this_property": ["r²SCAN+rVV10 finite-difference Γ-point phonons with their ground state (7 atoms, 250 k-points): 69 s on 16 vCPUs (Intel Xeon).", "r²SCAN DFPT permittivity and Born charges with their ground state (7 atoms, 250 k-points, further k-points of its own for the field's response): 45 s on 4 vCPUs (Intel Xeon 6975P-C).", "r²SCAN+rVV10 single point with Berry-phase polarisation, 3 runs (7 atoms, 9×9×9 k-mesh): 22 to 34 s each on 4 vCPUs (Intel Xeon), summing to 89 s.", "r²SCAN+rVV10 single point with Berry-phase polarisation, 2 runs (7 atoms, 9×9×9 k-mesh): 10 to 25 s each on 16 vCPUs (Intel Xeon).", "Together these used 37 vCPU-minutes."]}}